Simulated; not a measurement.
{"formula": "CaIn4SnSe8", "space_group": "R3m", "property": "optical response and colour of a metal", "method": {"name": "r²SCAN+rVV10", "program": "dft", "known_error": "In our tests on 21 metals, its reflectance near 633 nm missed the measured one by 4 percentage points in the median, but by 19 to 28 in copper, TiN and AuAl₂, and in an earlier test by 38 in VN."}, "notes": ["The spectrum is that of independent particles, without local fields or spin–orbit coupling. The free electrons' damping isn't calculated, but taken as 0.1 eV. The transitions between bands are smeared by 0.1 eV, and their lifetimes, which would smooth peaks and dips, are left out.", "A reflectance is a flat surface's at normal incidence, and the colour is that of its mirror reflection in daylight. They and ε are means over polarisations. The film is free-standing and has that mean ε, and the sunlight is AM1.5G. The sphere is far smaller than the wavelength, and a value for a range is a mean over photon energy.", "The lowest plasmon is taken as the first energy at which ε₁ rises through zero with an ε₂ under 2, or under 5 if that zero is sharp. The strongest peak of energy loss can lie far higher. Over 8 eV ε₁ often grazes zero, so the plasmon can be many eV wide, and another zero could have counted. Its energy hasn't been tested against measurement."], "values": {"unscreened_plasma_energy_of_free_electrons_eV": 1.79, "least_unscreened_plasma_energy_over_polarisations_eV": 1.66, "polarisation_of_plasmon_and_onset": "along c", "lowest_plasmon_eV": 15.16, "interband_onset_eV": 0.53, "reflectance_percent": {"450 nm": 31, "550 nm": 27, "633 nm": 26, "650 nm": 26}, "permittivity_at_633_nm": {"ε1": 8.9, "ε2": 2.6}, "interband_ε2": {"0.5 eV": 0.41, "0.75 eV": 2.8, "1 eV": 1.3, "1.25 eV": 1.6, "1.5 eV": 1.0, "2 eV": 2.5, "3 eV": 5.0, "5 eV": 11}, "colour_CIELAB": {"L*": 59, "a*": 0, "b*": -6, "C*": 6}, "sunlight_absorbed_by_an_opaque_piece_percent": 75, "daylight_through_a_10_nm_film_percent": 66, "width_of_hyperbolic_range_eV": 0.0, "absorption_of_a_small_sphere_in_water_um2_per_um3": {"400 to 700 nm": 4.9, "700 to 1350 nm": 1.8}, "mean_interband_ε2_from_800_to_2500_nm": 1.6}, "structure": {"cell": {"a": 8.215, "c": 20.301}, "sites": [["Ca", "3a", 0, 0, 0], ["In", "3a", 0, 0, 0.2445], ["In", "9b", 0.1693, 0.8307, 0.4588], ["Sn", "3a", 0, 0, 0.6322], ["Se", "3a", 0, 0, 0.3828], ["Se", "3a", 0, 0, 0.8639], ["Se", "9b", 0.1554, 0.8446, 0.7192], ["Se", "9b", 0.1758, 0.8242, 0.2031]], "relaxed_in": "r²SCAN+rVV10", "starting_structure": "a calculated one from the Alexandria database"}, "ground_state": {"method": "r²SCAN+rVV10", "program": "dft", "energy_above_hull_meV_per_atom": 104, "magnetic_order": "none"}, "notes_on_the_results": {"notes": ["The free electrons' plasma energy is 1.79 eV (1.7 across c and 2.0 along c). The plasmon is given for light polarised along c, where the crystal conducts best. That polarisation's ε₁ first rises through zero at 0.64 eV, but with an ε₂ of 4.2 that is too damped to count as a plasmon. With such a loss a zero counts only if its width is under a fifth of its energy, and this one's width is 0.56 eV. The lowest zero that is sharp, or has little loss, is the plasmon at 15.16 eV.", "Up to 8 eV, the mean ε₂ of the transitions between bands has local peaks of 2.7 at 0.8 eV, 1.8 at 1.3 eV and 12 at 4.7 eV. For light polarised along c, the ε₂ of the transitions between bands first reaches 1 at 0.53 eV. A clear window, in which it stays under 1 just above the plasmon, is looked for only where the plasmon lies under 5 eV.", "The absorption of a small sphere of it in water has no strong, clear peak between 0.5 and 5 eV, but rises to 39 μm² per μm³ by 5 eV. The sphere's plasmon needs ε₁ near −3.5 and a small ε₂.", "From 5.28 eV to 5.54 eV, ε₁ is negative for one polarisation and positive for another, and that is the widest of several such stretches. But to count as hyperbolic it has to be larger in size than ε₂ in both, and no such range is 0.05 eV wide. Within that stretch it comes nearest at 5.49 eV, where ε is 0.51 + 11i across c and −0.40 + 9.1i along c."]}, "run_times": {"this_property": ["r²SCAN+rVV10 single point with independent-particle optics (14 atoms, 196 k-points, 216 bands, k·p interpolation between the k-points): 63 s on 16 vCPUs (AMD EPYC)."]}}